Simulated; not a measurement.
{"formula": "Rb3ScO3", "space_group": "C2/m", "property": "spin–orbit splittings at the band edges", "method": {"name": "r²SCAN with spin–orbit coupling", "program": "dft", "known_error": "In our tests on 11 semiconductors with no atom heavier than tellurium, r²SCAN's split-off energies were typically 5% under the measured ones (in Carrier and Wei, arXiv:cond-mat/0403409), while its gaps are usually too narrow, and its spin splittings have had only one test against measurement (Sakano et al., arXiv:1205.3005)."}, "notes": ["The bands, and so the gap, were made self-consistent with spin–orbit coupling, with no atom moved.", "The crystal has an inversion, which with time reversal keeps every level twofold, so no band's spins are split.", "The remaining notes are on the crystal's structure and ground state.", "The gap in r²SCAN is typically 20 to 30% too narrow, by our tests."], "caution": "The crystal's structure or ground state is in some doubt; see the notes after the results.", "structure": {"cell": {"a": 7.516, "b": 11.826, "c": 6.997, "beta": 101.23}, "sites": [["Rb", "4g", 0, 0.1988, 0], ["Rb", "4h", 0, 0.262, 0.5], ["Rb", "4i", 0.3649, 0, 0.1449], ["Sc", "4i", 0.1703, 0, 0.6474], ["O", "4i", 0.0989, 0, 0.3497], ["O", "8j", 0.2054, 0.3651, 0.2336]], "relaxed_in": "r²SCAN", "starting_structure": "a calculated one from the Open Quantum Materials Database"}, "values": {"r²SCAN_gap_without_the_coupling_eV": 3.13, "r²SCAN_gap_with_the_coupling_eV": 3.13, "valence_top_at": "Γ", "conduction_bottom_at": "Γ", "valence_spin_splitting_meV": 0, "valence_spin_splitting_coefficient_α_eV_Å": 0, "conduction_spin_splitting_meV": 0, "conduction_spin_splitting_coefficient_α_eV_Å": 0}, "ground_state": {"method": "r²SCAN", "program": "dft", "energy_above_hull_meV_per_atom": 5, "magnetic_order": "none"}, "notes_on_the_results": {"notes": ["Without the coupling, neither edge is a threefold level that lies clear of the other bands, so no split-off energy is given.", "The remaining notes are on the crystal's structure and ground state.", "The crystal lies 5 meV per atom above another structure of this formula, one built by analogy in space group P2_1/c."]}, "run_times": {"this_property": ["r²SCAN+SOC single point with band energies (14 atoms, 30 k-points, with a search for the band edges over many further k-points): 15 s on 16 vCPUs (AMD EPYC)."]}}